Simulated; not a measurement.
{"formula": "Fe2Pd2Au", "space_group": "C2/m", "property": "Mössbauer parameters", "of": {"nucleus": "197Au"}, "method": {"name": "r²SCAN", "program": "dft", "known_error": "Those of linear gold(I) were 11 to 38% too small, and those of square-planar gold(III) up to 1.9 mm/s off, most of all where the measured one is near zero. These runs use the DFT code's usual PAW data, as the ground state did."}, "notes": ["The hyperfine field rests on the calculated magnetic order, leaves out its orbital and dipolar parts, which can be as large, and isn't given as a value. It has hardly been tested at this nucleus, and may be several times off.", "Spin–orbit coupling is left out, which can move the gradients at and beside Au. In our tests it moved some heavy elements' by next to nothing, and Bi's in Bi₂Se₃ by over half.", "The gradients are those of the magnetic state, whose order, uneven filling of the orbitals or slight distortion can give a site a gradient or an asymmetry that the structure's symmetry forbids.", "The line was fitted to shifts from −1.47 to +2.45 mm/s, so one outside that range may be further off.", "The remaining notes are on the crystal's structure and ground state.", "r²SCAN puts the magnetic metals Cr, Fe and Co too low in energy beside many of their compounds, so one that has been made can seem unstable, most of all where that element is among its competing phases.", "r²SCAN can give a metal moments that are too large, or that the real one lacks, and can choose the wrong order."], "structure": {"cell": {"a": 8.241, "b": 4.052, "c": 5.682, "beta": 129.81}, "sites": [["Fe", "4i", 0.4177, 0, 0.2279], ["Pd", "4i", 0.2073, 0, 0.6304], ["Au", "2a", 0, 0, 0]], "relaxed_in": "r²SCAN", "starting_structure": "a calculated one from the Alexandria database"}, "values": {"sites": {"Au": {"isomer_shift_mm_per_s": null, "quadrupole_splitting_mm_per_s": 1.27, "Vzz_1e21_V_per_m2": 11.9, "asymmetry": 0.25, "Vzz_axis": "at 50° to its shortest bond (to Fe)", "contact_hyperfine_field_T": null}}}, "ground_state": {"method": "r²SCAN", "program": "dft", "energy_above_hull_meV_per_atom": 43, "magnetic_order": "ferromagnetic"}, "notes_on_the_results": {"notes": ["The parameters are for atoms at rest. Velocities are for the γ ray of 77.3 keV. The splitting has the sign of eQVzz, for the ground level's tabulated quadrupole moment Q of +547 mb (Stone, IAEA, INDC(NDS)-0833, 2021).", "At Au the isomer shift comes out as +2.51 mm/s.", "At Au the calculation gives a contact hyperfine field of −107.6 T, counted as positive along the crystal's net spin moment.", "By Löwdin's projections in the DFT code, Au's d orbitals hold 9.69 electrons, and dxy + dx²−y² − (dxz + dyz)/2 − dz² is +0.01, with z along the axis of Vzz. These counts move charge from anions to cations, so they compare only between sites with like neighbours, and to about 0.03 electron. A positive imbalance makes Vzz more positive, but uneven p orbitals, which aren't counted, often outweigh it.", "The isomer shift is against a source in Pt, from the density at the nucleus by a straight line that is fitted to the measured shifts of 12 sites. It misses those by nearly a fifth of their range, so the shift isn't given as a value."]}, "run_times": {"this_property": ["r²SCAN single point with electric field gradients (5 atoms, 5,808 k-points, spin-polarised): 2.2 min on 16 vCPUs (Intel Xeon).", "r²SCAN single point with electric field gradients on a coarser k-mesh as a check (5 atoms, 2,592 k-points, spin-polarised): 80 s on 16 vCPUs (Intel Xeon).", "r²SCAN single point (5 atoms, 1,215 k-points, spin-polarised): 43 s on 16 vCPUs (AMD EPYC).", "Together these used 67 vCPU-minutes."]}}